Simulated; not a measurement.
{"formula": "Pt7InAs2", "space_group": "I4/mmm", "property": "optical response and colour of a metal", "method": {"name": "r²SCAN", "program": "our DFT code", "known_error": "In our tests on 21 metals, its reflectance near 633 nm missed the measured one by 4 percentage points in the median, but by 19 to 28 in copper, TiN and AuAl₂, and in an earlier test by 38 in VN."}, "notes": ["The spectrum is that of independent particles, without local fields or spin–orbit coupling. The free electrons' damping isn't calculated, but taken as 0.1 eV. The transitions between bands are smeared by 0.1 eV, and their lifetimes, which would smooth peaks and dips, are left out.", "A reflectance is a flat surface's at normal incidence, and the colour is that of its mirror reflection in daylight. They and ε are means over polarisations. The film is free-standing and has that mean ε, and the sunlight is AM1.5G. The sphere is far smaller than the wavelength, and a value for a range is a mean over photon energy.", "The lowest plasmon is taken as the first energy at which ε₁ rises through zero with an ε₂ under 2, or under 5 if that zero is sharp. The strongest peak of energy loss can lie far higher. Over 8 eV ε₁ often grazes zero, so the plasmon can be many eV wide, and another zero could have counted. Its energy hasn't been tested against measurement."], "values": {"unscreened_plasma_energy_of_free_electrons_eV": 4.79, "least_unscreened_plasma_energy_over_polarisations_eV": 4.62, "polarisation_of_plasmon_and_onset": "none, as they are those of the mean ε", "lowest_plasmon_eV": 18.51, "interband_onset_eV": null, "reflectance_percent": {"450 nm": 56, "550 nm": 59, "633 nm": 61, "650 nm": 62}, "permittivity_at_633_nm": {"ε1": -3.2, "ε2": 24}, "interband_ε2": {"0.5 eV": 37, "0.75 eV": 47, "1 eV": 46, "1.25 eV": 36, "1.5 eV": 29, "2 eV": 23, "3 eV": 13, "5 eV": 8.0}, "plasmonic_quality_−ε1/ε2_at_633_nm": 0.14, "colour_CIELAB": {"L*": 81, "a*": 2, "b*": 3, "C*": 4}, "sunlight_absorbed_by_an_opaque_piece_percent": 38, "daylight_through_a_10_nm_film_percent": 21, "width_of_hyperbolic_range_eV": 0.0, "absorption_of_a_small_sphere_in_water_um2_per_um3": {"400 to 700 nm": 15, "700 to 1350 nm": 3.9}, "mean_interband_ε2_from_800_to_2500_nm": 40}, "structure": {"cell": {"a": 3.969, "c": 21.147}, "sites": [["Pt", "2a", 0, 0, 0], ["Pt", "4d", 0, 0.5, 0.25], ["Pt", "8g", 0, 0.5, 0.0979], ["In", "2b", 0, 0, 0.5], ["As", "4e", 0, 0, 0.1714]], "relaxed_in": "r²SCAN", "starting_structure": "a calculated one from the Alexandria database"}, "ground_state": {"method": "r²SCAN", "program": "our DFT code", "energy_above_hull_meV_per_atom": 57, "magnetic_order": "none"}, "repeats": [{"of": "a metal's optical spectrum", "report": ["Where the record gives no value, any figure that this repeat has for it isn't a value either.", "Optical spectrum by independent particles, in VASP with r²SCAN, on the structure that r²SCAN relaxed in our DFT code, without local fields or spin–orbit coupling. It takes from our DFT code what the highest bands add to ε₁. The free electrons' damping isn't calculated, but taken as 0.1 eV. VASP smears the transitions by 0.2 eV, against 0.1 in our DFT code, so more of the lowest ones' absorption can show at 0.5 eV. VASP's usual k-meshes left some of the spectrum's values unsettled, so they are all from a denser run.", "The free electrons' plasma energy is 4.67 eV (4.5 across c and 4.9 along c). The mean ε₁ first rises through zero at 5.42 eV, but with an ε₂ of 7.2 that is too damped to count as a plasmon. The mean ε has no plasmon up to 24 eV.", "The transitions between bands give a mean ε₂ of 48 at 0.5 eV, 45 at 1 eV, 23 at 2 eV, 13 at 3 eV and 8.0 at 5 eV. It is already over 1 at 0.3 eV, the lowest energy that is looked at, so no onset is given.", "At 633 nm (1.96 eV) the mean ε is −4.0 + 24i, so that −ε₁/ε₂ is 0.17, and a flat surface reflects 62%, as a mean over polarisations. By axis, ε is 0.32 + 28i across c and −13 + 17i along c. By axis it reflects 59% across c and 69% along c, a contrast of 10 points.", "It reflects 56% at 450 nm, 59% at 550 nm and 62% at 650 nm. In daylight that is a lightness L* of 81, with a* = 2 (red is positive and green negative) and b* = 4 (yellow is positive and blue negative), for a chroma of 4.", "An opaque piece absorbs 38% of sunlight (AM1.5G), and a free film 10 nm thick, with its ε averaged over directions, would pass 21% of daylight.", "A sphere of it in water, far smaller than the wavelength, has a cross-section for absorption, in μm² for each μm³, of 15 from 400 to 700 nm and 4.0 from 700 to 1350 nm, as means over photon energy. It has no strong, clear peak between 0.5 and 5 eV, but rises to 57 by 5 eV. The sphere's plasmon needs ε₁ near −3.5 and a small ε₂.", "From 800 to 2500 nm the transitions between bands give a mean ε₂ of 41. Within that range their ε₂ is 48 at 0.5 eV, 46 at 0.75 eV, 45 at 1 eV, 36 at 1.25 eV and 30 at 1.5 eV.", "From 0.89 eV to 1.97 eV, ε₁ is negative for one polarisation and positive for another, and that is the widest of several such stretches. But to count as hyperbolic it has to be larger in size than ε₂ in both, and no such range is 0.05 eV wide. Within that stretch it comes nearest at 1.38 eV, where ε is 5.9 + 30i across c and −26 + 41i along c.", "These values are from the mean of the spectra on several k-meshes, whose plasma energies are 4.6, 4.7 and 4.7 eV."]}], "notes_on_the_results": {"notes": ["The free electrons' plasma energy is 4.79 eV (4.6 across c and 5.1 along c). The mean ε₁ first rises through zero at 0.80 eV, but with an ε₂ of 55 that is too damped to count as a plasmon. The lowest zero that is sharp, or has little loss, is the plasmon at 18.51 eV.", "Up to 8 eV, the mean ε₂ of the transitions between bands has a local peak of 54 at 0.9 eV. It is already over 1 at 0.3 eV, the lowest energy that is looked at, so no onset is given. A clear window, in which it stays under 1 just above the plasmon, is looked for only where the plasmon lies under 5 eV.", "At 633 nm, by axis, ε is 1.3 + 27i across c and −12 + 16i along c. Depending on the polarisation, it reflects 58% across c and 68% along c, a contrast of 10 points.", "The absorption of a small sphere of it in water has no strong, clear peak between 0.5 and 5 eV, but rises to 57 μm² per μm³ by 5 eV. The sphere's plasmon needs ε₁ near −3.5 and a small ε₂.", "From 1.08 eV to 2.03 eV, ε₁ is negative for one polarisation and positive for another, and that is the widest of several such stretches. But to count as hyperbolic it has to be larger in size than ε₂ in both, and no such range is 0.05 eV wide. Within that stretch it comes nearest at 1.24 eV, where ε is 7.7 + 30i across c and −27 + 51i along c."]}, "run_times": {"this_property": ["Our DFT code, r²SCAN single point with independent-particle optics (10 atoms, 400 k-points, 100-point k-mesh for the optics, 171 bands, k·p interpolation between the k-points): 1.8 min on 4 vCPUs (AMD EPYC)."]}}